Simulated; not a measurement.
{"formula": "Li2Nb4O11", "space_group": "C2/m", "property": "one free layer's structure and bands, and the energy to peel it off the crystal", "method": {"name": "r²SCAN+rVV10, with HSE06 for the gap that is marked so", "program": "dft", "known_error": "In our tests its exfoliation energies lay within the wide scatter of measurements for three crystals and 35% under the one measurement for a fourth, the gaps of 11 monolayers were on average a fifth narrower than tunnelling spectra give on a substrate (which itself narrows them), and the ionisation energies of three dichalcogenides were within 0.15 eV of the usual values on a substrate, so that with the narrow gaps their affinities came out 0.4 to 0.6 eV too large, while wide-gap BN's ionisation energy was 1.5 eV too small. Those tests were all without HSE06."}, "notes": ["Here k is in the reciprocal vectors of the layer's cell.", "The layer's values leave out spin–orbit coupling.", "The layer was relaxed with about 14 Å of vacuum between its images, keeping its symmetry, and wasn't tested for distortions or unstable vibrations. Its cell is converged to about 0.3% by its stress, with any steps made between relaxations in fixed cells.", "The space group and the ground state are the bulk crystal's, as are the sizes of the errors in the later notes, though their warnings about the method hold for the layer too.", "The remaining notes are on the crystal's structure and ground state.", "In a wide-gap oxide of Ti, V, Nb, Ta, Mo or W, the gap in r²SCAN+rVV10 is typically 0 to 15% below the measured edge of absorption, by our tests."], "caution": "Some of these results are doubtful; see the notes after them.", "values": {"exfoliation_energy_meV_per_Å2": 21.6, "exfoliation_energy_meV_per_atom": 38, "exfoliation_energy_without_relaxing_the_layer_meV_per_Å2": 41.2, "layer_band_gap_eV": 3.08, "layer_gap_is_direct": false, "layer_least_direct_gap_eV": 3.33, "layer_valence_top_at": "k = (0.5, 0)", "layer_conduction_bottom_at": "k = (0, 0.5)", "layer_band_gap_hse06_eV": 4.12, "layer_ionisation_energy_eV": 7.12, "layer_electron_affinity_eV": 4.04, "layer_magnetic_order": "none", "layer_thickness_between_outermost_nuclei_Å": 5.94, "layer_strain_when_freed_percent": {"least": 0.2, "greatest": 0.7}, "layer_spacing_in_the_crystal_Å": 7.4, "shortest_contact_between_layers_Å": 2.59}, "structure": {"free_layer": {"layer_group_in_its_standard_setting": "c2/m11", "cell": {"a": 3.76, "b": 8.293, "gamma": 103.1}, "columns": ["element", "x", "y", "height_Å"], "atoms": [["Li", 0.5735, 0.147, -2.968], ["Li", 0.4265, 0.853, 2.968], ["Nb", 0.4076, 0.8152, -1.237], ["Nb", 0.1926, 0.3853, -1.206], ["Nb", 0.8074, 0.6147, 1.206], ["Nb", 0.5924, 0.1848, 1.237], ["O", 0.4615, 0.923, -2.744], ["O", 0.1167, 0.2335, -2.504], ["O", 0.2917, 0.5835, -2.087], ["O", 0.8815, 0.7631, -0.661], ["O", 0.696, 0.3919, -0.602], ["O", 0.5, 0.0, 0.0], ["O", 0.304, 0.6081, 0.602], ["O", 0.1185, 0.2369, 0.661], ["O", 0.7083, 0.4165, 2.087], ["O", 0.8833, 0.7665, 2.504], ["O", 0.5385, 0.0771, 2.744]], "relaxed_in": "r²SCAN+rVV10"}, "bulk_crystal": {"cell": {"a": 15.499, "b": 3.735, "c": 9.365, "beta": 124.78}, "sites": [["Li", "4i", 0.0991, 0, 0.7317], ["Nb", "4i", 0.1509, 0, 0.1342], ["Nb", "4i", 0.3667, 0, 0.57], ["O", "2a", 0, 0, 0], ["O", "4i", 0.1688, 0, 0.4166], ["O", "4i", 0.1685, 0, 0.9676], ["O", "4i", 0.3127, 0, 0.3338], ["O", "4i", 0.348, 0, 0.788], ["O", "4i", 0.4966, 0, 0.3301]], "relaxed_in": "r²SCAN+rVV10", "starting_structure": "a calculated one from the Materials Project"}}, "ground_state": {"method": "r²SCAN+rVV10", "program": "dft", "energy_above_hull_meV_per_atom": 111, "magnetic_order": "none"}, "notes_on_the_results": {"notes": ["The crystal's layers may have a better stacking, from which peeling would take more, but the search for it didn't settle.", "Where the edges lie is less sure than the gap, since other valleys may come close.", "In HSE06, by the DFT code, at the same positions and without spin–orbit coupling, the layer's gap is 4.12 eV, indirect by 0.26 eV. The crystal's gap in HSE06 is 4.19 eV.", "The shortest contact between the crystal's layers is Li–O, which may be partly a chemical bond, unlike those in the van der Waals crystals of our tests.", "The longer bonds between the layers would make the crystal count as three-dimensional if all were about 0.1 Å shorter, so calling it layered says little about how firmly the layers hold.", "The remaining notes are on the crystal's structure and ground state.", "Another structure of this formula, one from the Materials Project in space group C2/c, lies 56 meV per atom below the crystal."]}, "run_times": {"this_property": ["r²SCAN+rVV10 single point, 5 runs (17 atoms): from 12 s (72 k-points) to 17 s (18 k-points, cell with vacuum) on 4 vCPUs (AMD EPYC), summing to 74 s.", "r²SCAN+rVV10 single point, 41 runs (17 atoms, 72 k-points): 5 to 11 s each on 16 vCPUs (AMD EPYC), summing to 5.7 min.", "r²SCAN+rVV10 relaxation in a fixed cell, 4 runs (17 atoms, 18 k-points, cell with vacuum): from 12 s (8 steps) to 16 s (7 steps) on 16 vCPUs (AMD EPYC), summing to 54 s.", "r²SCAN+rVV10 single point with band energies, 2 runs (17 atoms, 18 k-points, cell with vacuum): 10 s (bands at 35 k-points) and 13 s (bands at 55 k-points) on 16 vCPUs (AMD EPYC).", "HSE06 single point with band energies, 2 runs (17 atoms): 18 s (24 k-points, bands at 1 k-point) and 30 s (12 k-points, bands at 2 k-points, cell with vacuum) on 16 vCPUs (AMD EPYC).", "Together these used 2.1 vCPU-hours."]}}